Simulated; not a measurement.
{"formula": "Sr2P6O17", "space_group": "P2_1", "property": "point defect", "of": {"defect": "interstitial O"}, "method": {"name": "r²SCAN supercell at one k-point, searched from several starting structures in PBEsol, corrected for its size, and set against HSE06's band edges", "program": "VASP 6.6.1, with our DFT code for the band edges and the permittivity, and pydefect 0.10.1 for the correction"}, "notes": ["Charges from +2 to −2 were calculated, in a supercell of 100 atoms whose images lie 8.7 Å apart. There, at one mean-value k-point, away from Γ, VASP relaxed 17 defect structures with PBEsol, and then, with r²SCAN, the best at each charge that the defect held. A relaxation stops, often at its first step in the second functional, once it is predicted to gain under 4 meV more in the first or 8 meV in the second, and that gain is counted. One that runs out of steps may have up to 50 meV left. The size correction (after Kumagai and Oba) uses a static permittivity of 5.6 to 7.1 by axis.", "Each charge's spin was chosen at a k-point that splits degenerate levels, and in PBEsol unless another came close there, so a higher one may be the true one. Only its likeliest places were calculated, so a lower one may have been missed. Only the nearest neighbours are listed, so longer bonds may be left out.", "The remaining notes are on the crystal's structure and ground state.", "The gap in r²SCAN is typically 20 to 30% too narrow, by our tests."], "caution": "Some of these results are doubtful; see the notes after them.", "structure": {"cell": {"a": 7.189, "b": 13.318, "c": 7.204, "beta": 105.33}, "sites": [["Sr", "2a", 0.19, 0, 0.3784], ["Sr", "2a", 0.2155, 0.7143, 0.6716], ["P", "2a", 0.0134, 0.7799, 0.1016], ["P", "2a", 0.2425, 0.4595, 0.0228], ["P", "2a", 0.2592, 0.4911, 0.4466], ["P", "2a", 0.318, 0.2695, 0.4985], ["P", "2a", 0.3243, 0.9666, 0.8817], ["P", "2a", 0.34, 0.1811, 0.8839], ["O", "2a", 0.079, 0.8212, 0.3], ["O", "2a", 0.0946, 0.552, 0.4727], ["O", "2a", 0.1238, 0.1846, 0.8908], ["O", "2a", 0.1443, 0.5239, 0.8617], ["O", "2a", 0.1464, 0.7505, 0.9882], ["O", "2a", 0.1521, 0.3537, 0.031], ["O", "2a", 0.1693, 0.1924, 0.4134], ["O", "2a", 0.2064, 0.3754, 0.4618], ["O", "2a", 0.2269, 0.979, 0.0359], ["O", "2a", 0.2553, 0.5065, 0.2223], ["O", "2a", 0.2469, 0.9033, 0.7091], ["O", "2a", 0.3517, 0.076, 0.7856], ["O", "2a", 0.3634, 0.2614, 0.7338], ["O", "2a", 0.4564, 0.5155, 0.5623], ["O", "2a", 0.455, 0.435, 0.0198], ["O", "2a", 0.479, 0.1921, 0.0709], ["O", "2a", 0.4942, 0.7748, 0.5459]], "relaxed_in": "r²SCAN", "starting_structure": "a measured one from the Crystallography Open Database"}, "values": {"stable_charges": null, "transition_levels": null, "formation_energy_with_fermi_level_at_valence_band_top_eV": null, "formation_energy_with_fermi_level_in_mid_gap_eV": null}, "ground_state": {"method": "r²SCAN", "program": "our DFT code", "energy_above_hull_meV_per_atom": 0, "magnetic_order": "none"}, "notes_on_the_results": {"notes": ["The band edges are HSE06's, by our DFT code, 7.5 eV apart. Aligned by the mean electrostatic potential, HSE06's valence-band top lies 0.85 eV below r²SCAN's, and its conduction-band bottom 0.37 eV above r²SCAN's, whose gap is 6.26 eV with the supercell's settings. Unless it is said below, a deep level stays put while those edges move, so its depth changes by that edge's shift.", "The defect's levels aren't settled, since at a charge of +2 and −2 a run didn't finish or didn't settle.", "The study goes on without counting those runs of the defect, so none of the numbers below is settled. As the Fermi level rises through the gap, the defect's charge goes from +2 to +1, then 0, then −1, then −2. (+2/+1) lies 0.03 eV above the valence-band top and 7.45 eV below the conduction-band bottom. (+1/0) lies 1.78 eV above the valence-band top and 5.70 eV below the conduction-band bottom. (0/−1) lies 2.88 eV above the valence-band top and 4.60 eV below the conduction-band bottom. (−1/−2) lies 3.77 eV above the valence-band top and 3.72 eV below the conduction-band bottom.", "At a charge of −2, it has 2 P at 1.63 to 1.67 Å, and 2 O atoms have moved 1.0 Å away from it. At a charge of −1, with one unpaired electron and 92% of the atoms' spin on two O, it has 1 P at 1.61 Å, and one O atom has moved 0.7 Å away from it. At a charge of 0, it has 1 O at 1.57 Å and 1 P at 1.74 Å. At a charge of +1, with one unpaired electron and 70% of the atoms' spin on one O, it has 1 O at 1.37 Å. At a charge of +2, it has 2 O at 1.47 Å, and 2 O atoms have moved 0.8 to 0.9 Å towards it.", "Formation energy, not settled: 2.39 eV with the Fermi level in mid-gap (1.43 eV at the valence-band top and −5.07 eV at the conduction-band bottom), under the conditions of growth that favour the defect most, with a chemical potential, counted from the element at 0 K, of −1.10 eV for O, in equilibrium with O₂ gas at 1000 K and 1 bar. Under the conditions that favour it least, it costs 1.92 eV more. Where the energy is below zero, the defect would form until it had moved the Fermi level.", "At a charge of −2 the defect can capture a hole from the valence-band top, which frees 3.77 eV. Its luminescence isn't settled, since its levels aren't, so these numbers are only for information. The atoms then rearrange, by 20.4 amu^½ Å in mass-weighted distance, and give 1.63 eV to phonons, so the emission peaks at 2.14 eV. Of that relaxation, 0.44 eV is the correction for the cell's size, mostly for the ions' polarisation beyond it. The motion and its forces are only those within the cell. An atom moves by 1.5 Å or more, so that distance is too long if a like site lies nearer. By the forces that set off that motion, the phonons' mean energy is 42 meV, and so the Huang–Rhys factor is 39. That makes the band 0.61 eV wide at half its height in the cold, and 0.75 eV at 300 K. The two states' parabolas cross 0.70 eV up, which is the classical barrier to capture without light. Any error in HSE06's gap passes into these energies.", "At a charge of +2 and −2 at least one starting structure didn't settle, or rearranged the whole cell, and is left out. That near the valence-band top, and at so high a charge, (+2/+1) may not lie in the gap at all, given the error of the correction for the cell's size."], "on_the_method": {"known_error": "This sort of defect wasn't checked systematically, but donors' levels deeper than 0.1 eV were 0.4 eV from measured ones on average, and anion vacancies' 0.6 eV; formation energies were 0.5 eV off for Schottky and Frenkel pairs, nearly all in halides, and a like calculation of neutral oxygen vacancies was 0.8 eV off."}}, "run_times": {"this_property": ["Our DFT code, r²SCAN single point (50 atoms, 20 k-points): 15 s on 16 vCPUs (AMD EPYC).", "Our DFT code, HSE06 single point with band energies (50 atoms, 12 k-points, bands at 1 k-point): 4.1 min on 32 vCPUs (AMD EPYC).", "Our DFT code, r²SCAN single point with band energies (50 atoms, 32 k-points, bands at 4 k-points): 25 s on 16 vCPUs (AMD EPYC).", "Our DFT code, r²SCAN DFPT Γ-point phonons, permittivity and Born charges with their ground state (50 atoms, 20 k-points, further k-points of its own for the field's response): 7.2 min on 16 vCPUs (AMD EPYC).", "pydefect, finite-size charge corrections, 16 runs: 2 to 4 s each on 4 vCPUs, summing to 48 s.", "Its runs, timed or not, include those on the perfect crystal, and any on an element, but not those behind its hull of competing phases."]}}